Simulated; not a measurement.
{"formula": "BaNi3Ga2", "space_group": "C2/m", "property": "electric field gradients and quadrupole couplings", "method": {"name": "r²SCAN", "program": "our DFT code", "known_error": "In our tests on 74 crystals, 83 quadrupole couplings of various elements lay typically 10% from the measured ones, and within 25% four times in five, though small ones can be far off."}, "notes": ["The gradients are for atoms at rest. Vzz is the tensor's principal value of largest size. A coupling is the size of eQVzz/h, for the isotope's tabulated quadrupole moment Q (Stone, IAEA, INDC(NDS)-0833, 2021). A site's number counts its element's sites in the structure's order."], "caution": "Some of these results are doubtful; see the notes after them.", "values": {"sites": {"Ba": {"Vzz_1e21_V_per_m2": -12.7, "asymmetry": 0.33, "isotope": "137Ba", "quadrupole_coupling_size_MHz": 72.4, "highest_NQR_line_MHz": 36.8}, "Ni1": {"Vzz_1e21_V_per_m2": 2.08, "asymmetry": 0.93, "isotope": "61Ni", "quadrupole_coupling_size_MHz": 8.16, "highest_NQR_line_MHz": 4.63}, "Ni2": {"Vzz_1e21_V_per_m2": 4.21, "asymmetry": 0.54, "isotope": "61Ni", "quadrupole_coupling_size_MHz": 16.5, "highest_NQR_line_MHz": 8.64}, "Ni3": {"Vzz_1e21_V_per_m2": 1.5, "asymmetry": 0.49, "isotope": "61Ni", "quadrupole_coupling_size_MHz": 5.87, "highest_NQR_line_MHz": 3.05}, "Ga1": {"Vzz_1e21_V_per_m2": 10.2, "asymmetry": 0.02, "Vzz_axis": "at 88° to its shortest bond (to Ni)", "isotope": "69Ga", "quadrupole_coupling_size_MHz": 42.2, "highest_NQR_line_MHz": 21.1}, "Ga2": {"Vzz_1e21_V_per_m2": 4.79, "asymmetry": 0.84, "Vzz_axis": "at 82° to its shortest bond (to Ni)", "isotope": "69Ga", "quadrupole_coupling_size_MHz": 19.8, "highest_NQR_line_MHz": 11.0}}}, "structure": {"cell": {"a": 15.594, "b": 4.173, "c": 7.565, "beta": 115.63}, "sites": [["Ba", "4i", 0.1517, 0, 0.0885], ["Ni", "4i", 0.0082, 0, 0.6592], ["Ni", "4i", 0.299, 0, 0.5317], ["Ni", "4i", 0.4147, 0, 0.3906], ["Ga", "4i", 0.1566, 0, 0.5844], ["Ga", "4i", 0.4725, 0, 0.7556]], "relaxed_in": "r²SCAN", "starting_structure": "a calculated one from the Alexandria database"}, "ground_state": {"method": "r²SCAN", "program": "our DFT code", "energy_above_hull_meV_per_atom": 62, "magnetic_order": "none"}, "notes_on_the_results": {"notes": ["By Löwdin's projections, Ga1's p orbital along the axis of Vzz holds 0.73 electrons, and the two across it 0.89 each on average; Ga2's p orbital along the axis of Vzz holds 0.74 electrons, and the two across it 0.80 each on average. These counts move charge from anions to cations, so they compare only between sites with like neighbours, and to about 0.03 electron. In our tests an imbalance of under 0.2 electron followed the gradient poorly.", "The gradient at Ni1, Ni2 and Ni3 is less sure than the known error says. In our repeats of gradients over 0.3 × 10²¹ V/m² that passed our other checks, our DFT code's and VASP's sizes differed by over a quarter at 17 of 48 sites of Ni and 12 of 44 of Ir, against 4% of all others.", "At Ba, Ni1, Ni2 and Ni3, a coarser mesh of k-points may change the gradient by up to a quarter, or by 0.04 × 10²¹ V/m² where it is small.", "Where the asymmetry is near 1, Vzz's sign and axis say little."]}, "run_times": {"this_property": ["Our DFT code, r²SCAN single point with electric field gradients, 2 runs (12 atoms): 26 s (432 k-points) and 46 s (960 k-points) on 16 vCPUs (Intel Xeon).", "Our DFT code, r²SCAN single point (12 atoms, 432 k-points): 32 s on 16 vCPUs (Intel Xeon).", "Together these used 28 vCPU-minutes."]}}